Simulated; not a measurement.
{"formula": "KCeAuS3", "space_group": "Cmcm", "property": "Mössbauer parameters", "of": {"nucleus": "197Au"}, "method": {"name": "r²SCAN+rVV10", "program": "dft", "known_error": "Those of linear gold(I) were 11 to 38% too small, and those of square-planar gold(III) up to 1.9 mm/s off, most of all where the measured one is near zero."}, "notes": ["Spin–orbit coupling is left out, which can move the gradients at and beside Ce and Au. In our tests it moved some heavy elements' by next to nothing, and Bi's in Bi₂Se₃ by over half.", "The remaining notes are on the crystal's structure and ground state.", "r²SCAN leaves the 4f electron of trivalent Ce at the Fermi level, which can make an insulator a metal. A partly filled 4f shell has several states in r²SCAN, and a calculation can end in one that is up to 0.1 eV per atom above the lowest.", "With spin–orbit coupling a gap in r²SCAN+rVV10 is usually too narrow, so it needn't be nearer the real one than the gap without."], "caution": "The crystal's structure or ground state is in some doubt; see the notes after the results.", "structure": {"cell": {"a": 4.095, "b": 13.785, "c": 10.43}, "sites": [["K", "4c", 0, 0.2594, 0.25], ["Ce", "4a", 0, 0, 0], ["Au", "4c", 0, 0.5538, 0.25], ["S", "4c", 0, 0.9356, 0.25], ["S", "8f", 0, 0.3695, 0.5426]], "relaxed_in": "r²SCAN+rVV10", "starting_structure": "a calculated one, made by putting other elements into a structure from the Materials Project or the Crystallography Open Database and relaxing it with the learned potential PET-OMat"}, "values": {"sites": {"Au": {"isomer_shift_mm_per_s": null, "quadrupole_splitting_mm_per_s": -1.94, "Vzz_1e21_V_per_m2": -18.1, "asymmetry": 0.25, "Vzz_axis": "along c"}}}, "ground_state": {"method": "r²SCAN+rVV10", "program": "dft", "energy_above_hull_meV_per_atom": 17, "magnetic_order": "none"}, "notes_on_the_results": {"notes": ["The parameters are for atoms at rest. Velocities are for the γ ray of 77.3 keV. The splitting has the sign of eQVzz, for the ground level's tabulated quadrupole moment Q of +547 mb (Stone, IAEA, INDC(NDS)-0833, 2021).", "At Au the isomer shift comes out as −0.47 mm/s.", "By Löwdin's projections in the DFT code, Au's d orbitals hold 9.64 electrons, and dxy + dx²−y² − (dxz + dyz)/2 − dz² is +0.11, with z along the axis of Vzz. These counts move charge from anions to cations, so they compare only between sites with like neighbours, and to about 0.03 electron. A positive imbalance makes Vzz more positive, but uneven p orbitals, which aren't counted, often outweigh it.", "The isomer shift is against a source in Pt, from the density at the nucleus by a straight line that is fitted to the measured shifts of 12 sites. It misses those by nearly a fifth of their range, so the shift isn't given as a value.", "The remaining notes are on the crystal's structure and ground state.", "At its size, the gap in r²SCAN+rVV10 is typically 20 to 40% too narrow, by our tests, and can be under half the real one.", "Its Ce comes out tetravalent, with no moment, which is doubtful in a compound without N, O, F or Cl: in our tests Ce was trivalent in all 30 such compounds that had a gap and a measured structure, though most of their formulas ask for that. So the real crystal, if it exists, may have moments on Ce, and then a narrower gap or none, whatever the method's usual error."]}, "run_times": {"this_property": ["r²SCAN+rVV10 single point with electric field gradients (12 atoms, 144 k-points): 36 s on 4 vCPUs (Intel Xeon).", "r²SCAN+rVV10 single point (12 atoms, 144 k-points): 85 s on 4 vCPUs (Intel Xeon).", "Together these used 8.1 vCPU-minutes."]}}